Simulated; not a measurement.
{"formula": "As2SeS2", "space_group": "R-3m", "property": "lattice thermal conductivity", "of": {"temperature_K": 300}, "method": {"name": "harmonic phonons by finite displacements in r²SCAN+rVV10", "program": "Our DFT code for the forces and phonopy 4.13 for the interpolation, with our own scripts for the force constants and sums", "known_error": "In our tests of r²SCAN, 11 of 136 crystals with a measured structure had an imaginary mode, and in 7 crystals whose lowest mode was at 20i to 73i cm⁻¹, VASP's lay within 9 cm⁻¹ of it."}, "notes": ["Wavevectors q are in the reciprocal axes of the conventional cell."], "caution": "Some of these results are doubtful; see the notes after them.", "structure": {"cell": {"a": 3.665, "c": 27.463}, "sites": [["As", "6c", 0, 0, 0.3988], ["Se", "3a", 0, 0, 0], ["S", "6c", 0, 0, 0.2194]], "relaxed_in": "r²SCAN+rVV10", "starting_structure": "a calculated one from the Alexandria database"}, "values": {"conductivity_W_per_m_K": null}, "ground_state": {"method": "r²SCAN+rVV10", "program": "our DFT code", "energy_above_hull_meV_per_atom": 119, "magnetic_order": "none"}, "notes_on_the_results": {"notes": ["No conductivity was calculated, since the Boltzmann equation needs every phonon to be real.", "There are imaginary modes at 4 of the 4 wavevectors that were calculated. The lowest calculated mode is 99i cm⁻¹ at q = (0, 1/2, 1). It has 88% of its kinetic energy on As and 10% on S. As moves furthest. So the crystal would distort at 0 K, unless zero-point motion prevents it. Heat can make such a structure stable, which harmonic phonons can't show.", "The remaining notes are on the crystal's structure and ground state.", "The crystal lies 119 meV per atom above another structure of this formula, one from our own calculations in space group P2_1/c.", "At its size, the gap in r²SCAN+rVV10 is typically 20 to 40% too narrow, by our tests, and can be under half the real one."]}, "run_times": {"this_property": ["Our DFT code, r²SCAN+rVV10 single point (5 atoms, 784 k-points): 13 s on 4 vCPUs (AMD EPYC).", "Our DFT code, r²SCAN+rVV10 single point, 21 runs: from 13 s (5 atoms, 784 k-points) to 30 s (10 atoms, 392 k-points) on 16 vCPUs (AMD EPYC), summing to 7.2 min.", "Our DFT code, r²SCAN DFPT permittivity and Born charges with their ground state (5 atoms, 338 k-points, 800-point k-mesh for the density and further k-points of its own for the field's response): 32 s on 16 vCPUs (AMD EPYC).", "phonopy, phonon spectrum and thermal properties from given force constants (5 atoms): 2 s on 4 vCPUs (AMD EPYC).", "phonopy, phonon density of states from given force constants (5 atoms): 2 s on 4 vCPUs (AMD EPYC).", "Together these used 2.1 vCPU-hours."]}}